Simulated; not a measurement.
{"formula": "Sr2UNpO6", "space_group": "P2_1/c", "property": "relaxed structure and formation energy", "method": {"name": "r²SCAN+U (U = 1 eV on uranium and 1 eV on Np)", "program": "dft", "known_error": "On 18 oxides and halides of Np and Pu in our tests, each left out of the fit of its elements' energies, it missed measured formation enthalpies by 0.04 eV per atom on average, but, partly against estimated enthalpies, it put some halides 0.05 to 0.27 too low."}, "notes": ["A learned potential took the relaxation's first steps, and DFT finished it. No distortion of lower symmetry was looked for, except any that an order of spins or orbitals brings, so the crystal may be unstable against one.", "The values with spin–orbit coupling rest on a further run, with no atom moved and the spins started along c. All the others leave it out.", "The hull is built from a list of measured and predicted phases of these elements, in the same method. Most of those were relaxed by a learned potential and then loosely by DFT, which in a few left the potential's cell as it was.", "The energies of the metals with a U, and of O₂, F₂ and Cl₂, each have a shift that is fitted to measured formation enthalpies.", "A label such as O1 counts that element's sites, in the structure's order.", "Our list of phases has no other structure of this formula, so none was compared.", "The moments on uranium and neptunium are the spins alone, without the orbital moment, which opposes the spin and is usually as large or larger. The real moments on uranium and neptunium, and their order, may be quite different, or they may vanish.", "Uranium and neptunium have no stable isotopes, so this crystal is radioactive.", "The formation energy isn't corrected for spin–orbit coupling.", "In our tests on UO₂, CeO₂ and CeF₃, the gap in r²SCAN+U was about 1 to 3 eV too narrow (against the measured gaps in Chen and Kaltsoyannis, J. Phys. Chem. C 126, 11426, 2022; Lukens et al., Chemical Science, 2023; and Itoh et al., Journal of Luminescence, 2009).", "With spin–orbit coupling a gap in r²SCAN+U is usually too narrow, so it needn't be nearer the real one than the gap without.", "r²SCAN+U can choose the wrong magnetic order, or give one to a crystal that really has none."], "caution": "Some of these results are doubtful; see the notes after them.", "values": {"formation_energy_eV_per_atom": -3.445, "energy_above_hull_meV_per_atom": 15, "band_gap_eV": 1.02, "gap_is_direct": true, "least_direct_gap_eV": 1.02, "density_g_per_cm3": 7.73, "volume_Å3_per_atom": 16.03, "magnetic_order": "ferromagnetic", "kind_of_order_is_decided_in_this_method": true, "net_moment_μB_per_formula_unit": 5.0, "band_gap_with_spin_orbit_eV": 0.86, "dimensions_of_bonding": 3, "is_polar": false, "nearest_neighbours_Å": {"Np–O": 2.24, "U–O": 2.25, "Sr–O": 2.51}, "neighbours": {"Sr": "8 O at 2.51 to 3.15 Å [2 more O at 3.62 to 3.72 Å]", "U": "6 O (2 at 2.25, 2 at 2.26 and 2 at 2.27 Å) [UO₆ octahedron, angles 87 to 93°]", "Np": "6 O (2 at 2.24 and 4 at 2.26 Å) [NpO₆ octahedron, angles 87 to 93°]", "O1": "1 Np at 2.24 Å, 1 U at 2.26 Å and 3 Sr (1 at 2.52, 1 at 2.82 and 1 at 3.15 Å)", "O2": "1 U at 2.25 Å, 1 Np at 2.26 Å and 3 Sr (1 at 2.51, 1 at 2.84 and 1 at 3.10 Å)", "O3": "1 Np at 2.26 Å, 1 U at 2.27 Å and 2 Sr at 2.51 and 2.63 Å"}, "shortest_distances_of_other_pairs_Å": {"Sr–Np": 3.53, "Sr–U": 3.54}, "lowest_mixture_of_other_formulas": [{"formula": "Sr2UO4", "space_group": "Pbam", "share_of_atoms": 0.42, "formation_energy_eV_per_atom": -3.373, "structure_is_from": "Alexandria"}, {"formula": "U2Np3O10", "space_group": "C2", "share_of_atoms": 0.3, "formation_energy_eV_per_atom": -3.676, "structure_is_by_analogy": true}, {"formula": "Sr2NpO4", "space_group": "Pbam", "share_of_atoms": 0.28, "formation_energy_eV_per_atom": -3.36, "structure_is_from": "OQMD"}], "energy_above_that_mixture_meV_per_atom": 15}, "structure": {"cell": {"a": 6.022, "b": 6.171, "c": 10.548, "beta": 125.12}, "sites": [["Sr", "4e", 0.2373, 0.046, 0.7511], ["U", "2a", 0, 0, 0], ["Np", "2d", 0.5, 0, 0.5], ["O", "4e", 0.1425, 0.2032, 0.4396], ["O", "4e", 0.2405, 0.7021, 0.4411], ["O", "4e", 0.3589, 0.0443, 0.251]], "relaxed_in": "r²SCAN+U (U = 1 eV on uranium and 1 eV on Np)", "before_relaxation": {"source": "a calculated one from the Alexandria database", "space_group": "P2_1/c", "cell": {"a": 6.039, "b": 6.176, "c": 10.52, "beta": 125.02}, "sites": [["Sr", "4e", 0.2381, 0.0439, 0.7503], ["U", "2a", 0, 0, 0], ["Np", "2d", 0.5, 0, 0.5], ["O", "4e", 0.143, 0.2087, 0.443], ["O", "4e", 0.2375, 0.7004, 0.4457], ["O", "4e", 0.3489, 0.0407, 0.2456]]}}, "notes_on_the_results": {"notes": ["Through its 8 O, Sr shares faces with 1 U and 1 Np, edges with 4 Sr, 2 U and 2 Np, and corners with 6 Sr, 1 U and 1 Np. Through its 6 O, U shares faces with 2 Sr, edges with 4 Sr, and corners with 2 Sr and 6 Np. Through its 6 O, Np shares faces with 2 Sr, edges with 4 Sr, and corners with 2 Sr and 6 U.", "The formation energy is relative to fcc Sr (ferromagnetic in r²SCAN, unlike the real metal; the moments lower that metal by about 8 meV per Sr atom), uranium's fitted energy, Np's fitted energy and O₂'s fitted energy.", "Occupations of the f shells' natural orbitals, out of 1 for each spin, with U = 1 eV on Np and 1 eV on uranium: U, majority 0.99, 0.98, 0.14 × 2, 0.09, 0.05 × 2 and minority 0.10 × 2, 0.09, 0.05, 0.04, 0.03, 0.00; Np, majority 0.99 × 3, 0.15, 0.14, 0.13, 0.00 and minority 0.11, 0.10 × 2, 0.04, 0.03 × 2, 0.00. These 5f orbitals are found without spin–orbit coupling, which would mix them, so the real states are combinations of them.", "The electrons with a U may settle in several states, and this is the lowest that a search found in this cell.", "The band gap is direct, at Γ. Both edges of the gap belong to the majority spin.", "Spin–orbit coupling changes the gap by at most a third, and on average narrows the direct gaps by under a third of the least one, so the bands are taken not to be inverted by it."]}, "run_times": {"relaxation_and_ground_state": ["The learned potential PET-OMat, first guess at the structure, which DFT may not use (20 atoms): 12 s on 4 vCPUs (AMD EPYC).", "r²SCAN+U single point, 10 runs (20 atoms): from 30 s (24 k-points, light settings) to 14 min (36 k-points, spin-polarised) on 4 vCPUs (Intel Xeon), summing to 32 min.", "r²SCAN+U single point, 23 runs (spin-polarised): from 30 s (20 atoms, 24 k-points, light settings) to 12 min (40 atoms, 72 k-points) on 16 vCPUs (Intel Xeon), summing to 47 min.", "r²SCAN+U search for the lowest filling of the orbitals, 2 runs (20 atoms, 8 k-points, spin-polarised, light settings): 77 s to 11 min each on 4 vCPUs (Intel Xeon).", "r²SCAN+U relaxation (20 atoms, 75 k-points, spin-polarised, 9 steps): 6.0 min on 16 vCPUs (Intel Xeon).", "r²SCAN+U single point with band energies, 3 runs (20 atoms, spin-polarised): from 50 s (24 k-points, bands at 18 k-points) to 6.5 min (144 k-points, bands at 5 k-points) on 16 vCPUs (Intel Xeon), summing to 10 min.", "r²SCAN+U+SOC single point with band energies, 2 runs (20 atoms, 24 k-points): 4.0 min (bands at 18 k-points) and 20 min (with a search for the band edges over many further k-points) on 16 vCPUs (Intel Xeon).", "Together these used 26 vCPU-hours."]}}